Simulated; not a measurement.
{"formula": "CsAg2P2Se6", "space_group": "P-1", "property": "orbital make-up of the electronic states", "method": {"name": "r²SCAN+rVV10, with Löwdin's projections of the states", "program": "our DFT code", "known_error": "In our tests on 61 crystals, our DFT code and VASP agreed within 0.05 eV on a centre and 1 point on a share nine times in ten, but another choice of orbitals often changes a share by 10 to 60% of itself, and typically moves a centre by 0.1 eV, or by 0.3 for an early metal's d and 0.7 for a metal's p."}, "notes": ["Our DFT code projects the states on free atoms' orbitals, made orthogonal by Löwdin's method, and our own script averages over energy, so counts and shares are approximate.", "A shell's centre is the mean energy of the middle 80% of its filled states, over all its element's atoms, and its marks are the means around their 10% and 90% points. Its count includes its share of the bonds, so a formally empty shell has one too.", "Energies are from the Fermi level, and states are counted down to −12 eV, or −17 for Cs 5p, P 3p and Se 4p. A shell may have gaps between its marks, so its centre is a mean and needn't be a level. Weight in a distant band can pull a mark far out, and the centre too.", "Densities of states are of both spins, and are converged to about 5%, except beside narrow peaks and in dips. Those at the Fermi level are averaged over about 0.1 eV, so beside a steep edge they take in its tail.", "The empty d shell of Cs isn't projected on, though those of Ca, Sr and Ba are. So the other atoms' figures take in part of that weight, and can read up to about a fifth higher than they would beside one of those three.", "The rest of the states lies in shells that aren't named, such as most elements' outer s, or in no orbital, as between the atoms. Most metals' empty p shells aren't projected on, so their neighbours' counts and shares take in part of that weight.", "These states are calculated without spin–orbit coupling, which would split Cs 5p and Se 4p."], "caution": "The crystal's structure or ground state is in some doubt; see the notes after the results.", "values": {"filled_shells": {"Cs 5p": {"electrons_per_atom": 6.0, "centre_eV": -8.16, "lower_mark_eV": -8.3, "upper_mark_eV": -8.0}, "Ag 4d": {"electrons_per_atom": 9.8, "centre_eV": -3.81, "lower_mark_eV": -4.8, "upper_mark_eV": -2.2}, "P 3p": {"electrons_per_atom": 3.0, "centre_eV": null, "lower_mark_eV": null, "upper_mark_eV": -2.6}, "Se 4p": {"electrons_per_atom": 4.5, "centre_eV": -2.55, "lower_mark_eV": -6.0, "upper_mark_eV": -0.6}}, "states_at_the_fermi_level_per_eV_per_atom": 0.52, "mean_states_per_eV_per_atom_in_ranges_from_the_fermi_level": {"−1.5 to 0 eV": 0.7, "−0.3 to 0 eV": 0.37, "0 to 0.3 eV": 0.3, "0 to 1.5 eV": 0.061}, "shares_at_the_fermi_level_percent": {"Se 4p": 78, "Ag 4d": 15, "P 3p": 2, "the rest": 5}, "states_at_the_fermi_level_per_eV_per_atom_of_its_element": {"Ag 4d": 0.43, "P 3p": 0.045, "Se 4p": 0.74}}, "structure": {"cell": {"a": 6.468, "b": 6.851, "c": 8.823, "alpha": 75.34, "beta": 55.14, "gamma": 74.75}, "sites": [["Cs", "1a", 0, 0, 0], ["Ag", "2i", 0.4673, 0.7205, 0.4412], ["P", "2i", 0.1483, 0.4602, 0.3525], ["Se", "2i", 0.067, 0.5595, 0.7617], ["Se", "2i", 0.3671, 0.1658, 0.3911], ["Se", "2i", 0.3714, 0.7091, 0.1959]], "relaxed_in": "r²SCAN+rVV10", "starting_structure": "a calculated one from the Alexandria database"}, "ground_state": {"method": "r²SCAN+rVV10", "program": "our DFT code", "energy_above_hull_meV_per_atom": 32, "magnetic_order": "none"}, "notes_on_the_results": {"notes": ["Part of P 3p lies far down, among the s bands, which pull its lower mark down to −13.3 eV, and can pull its centre too, which comes out at −6.60 eV, so neither is given as a value.", "Within 1.5 eV of the Fermi level the density of states, per eV and atom and averaged over about 0.1 eV, is highest (0.99) at the lower end of that range. Within 1.5 eV of the Fermi level it is lowest (0.000) at +1.00 eV.", "The remaining notes are on the crystal's structure and ground state.", "The crystal's relaxation moved far from the starting structure.", "The ground state's Fermi level lies about 0.2 eV below a gap of about 1.5 eV, with 1 hole between them for every 11 atoms."]}, "run_times": {"this_property": ["Our DFT code, r²SCAN+rVV10 single point with density of states (11 atoms, 180 k-points, 990-point k-mesh for the density of states): 1.8 min on 16 vCPUs (Intel Xeon)."]}}